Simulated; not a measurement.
{"formula": "Na2RuO4", "space_group": "P2_1/c", "property": "altermagnetism and spin splitting", "method": {"name": "r²SCAN", "program": "dft", "known_error": "Its classing of a given order agreed with a second analysis for all 137 antiferromagnets in our tests, so it is as sure as the calculated order and structure."}, "notes": ["The remaining notes are on the crystal's structure and ground state.", "r²SCAN can choose the wrong magnetic order, or give one to a crystal that really has none."], "caution": "Some of these results are doubtful; see the notes after them.", "values": {"is_altermagnet": false, "largest_spin_moment_within_a_sphere_μB": 0.82, "best_other_order_less_best_altermagnet_meV_per_magnetic_atom": -0.4}, "structure": {"cell": {"a": 10.635, "b": 7.013, "c": 10.838, "beta": 119.37}, "sites": [["Na", "4e", 0.1489, 0.0823, 0.0795], ["Na", "4e", 0.1946, 0.5431, 0.0897], ["Na", "4e", 0.3125, 0.0153, 0.9132], ["Na", "4e", 0.3441, 0.5011, 0.899], ["Ru", "4e", 0.0003, 0.2432, 0.7514], ["Ru", "4e", 0.4983, 0.7265, 0.7514], ["O", "4e", 0.0176, 0.1448, 0.6115], ["O", "4e", 0.0211, 0.5082, 0.3423], ["O", "4e", 0.1605, 0.1877, 0.407], ["O", "4e", 0.1732, 0.7371, 0.2642], ["O", "4e", 0.3362, 0.2231, 0.7532], ["O", "4e", 0.3345, 0.6388, 0.6126], ["O", "4e", 0.4513, 0.525, 0.1503], ["O", "4e", 0.493, 0.6832, 0.4]], "relaxed_in": "r²SCAN", "starting_structure": "a measured one from the Crystallography Open Database"}, "ground_state": {"method": "r²SCAN", "program": "dft", "energy_above_hull_meV_per_atom": 0, "magnetic_order": "antiferromagnetic"}, "notes_on_the_results": {"notes": ["In the calculated order, spins are opposed in all of the Ru1–Ru1 pairs at 3.51 Å and in all of the Ru2–Ru2 pairs at 3.51 Å. An element's sites are numbered as they come in the structure. The real crystal's pattern can be another.", "It isn't an altermagnet, since an inversion takes one spin's atoms to the other's, which makes the two spins' bands the same at every k-point. Of the orders that were searched, the best altermagnet lies within 0.5 meV per Ru of it, which is too close to rank. That compares the best order of each sort on the structure and k-points of the search's rougher runs, and so leaves out what each gains by relaxing.", "The remaining notes are on the crystal's structure and ground state.", "Learned potentials relaxed some other structures of this formula and put them higher, and DFT didn't calculate them, so one may still be lower.", "Without a U, the gap in r²SCAN of a compound with moments on an open d shell can be several times too narrow.", "The ground state leaves out spin–orbit coupling, which is strong on Ru, and can change or remove the moments, and with them the order and any gap."]}}